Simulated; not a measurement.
{"formula": "Cu2ZnSiTe2S2", "space_group": "C2", "property": "point defect", "of": {"defect": "N on Te's site"}, "method": {"name": "r²SCAN supercell at one k-point, searched from several starting structures in PBEsol, corrected for its size, and set against HSE06's band edges", "program": "VASP 6.6.1, with our DFT code for the band edges and the permittivity, and pydefect 0.10.1 for the correction", "known_error": "Twenty-four acceptors' levels were 0.26 eV from measured ones on average, and mostly too deep; formation energies were 0.5 eV off for Schottky and Frenkel pairs, nearly all in halides, and a like calculation of neutral oxygen vacancies was 0.8 eV off."}, "notes": ["Charges from +1 to −1 were calculated, in a supercell of 48 atoms whose images lie 10.5 Å apart. There, at one mean-value k-point, away from Γ, VASP relaxed eight defect structures with PBEsol, and then, with r²SCAN, the best at each charge that the defect held. A relaxation stops, often at its first step in the second functional, once it is predicted to gain under 4 meV more in the first or 8 meV in the second, and that gain is counted. One that runs out of steps may have up to 50 meV left. The size correction (after Kumagai and Oba) uses a static permittivity of 10.8 to 11.4 by axis.", "Only the nearest neighbours are listed, so longer bonds may be left out.", "The remaining notes are on the crystal's structure and ground state.", "r²SCAN puts Cu's and Ag's filled d levels too high, so such a compound's gap is typically 0.6 to 1.1 eV too narrow, and can close."], "caution": "Some of these results are doubtful; see the notes after them.", "values": {"host_band_gap_eV": 1.78, "stable_charges": [0, -1], "transition_levels": [{"charges": "0/-1", "above_valence_band_eV": 0.08, "below_conduction_band_eV": 1.7, "kind": "shallow acceptor"}], "formation_energy_with_fermi_level_at_valence_band_top_eV": {"0": 3.54, "-1": 3.62}, "formation_energy_with_fermi_level_in_mid_gap_eV": 2.73, "growth_for_these_energies": {"favours_the_defect": "most", "chemical_potentials_from_elements_at_0_K_eV": {"N": -2.11, "Te": -0.18}, "in_equilibrium_with": ["the phases into which the crystal would decompose, in its place", "solid Cu₄Si from our own calculations", "solid SiS₂ from the Materials Project", "solid ZnTe from the Materials Project", "solid Cu₃SiTe₄ from Alexandria", "solid Cu₂ZnSiS₄ from the Materials Project", "solid Si₃N₄ from the Materials Project"]}}, "structure": {"cell": {"a": 12.405, "b": 5.602, "c": 5.575, "beta": 115.35}, "sites": [["Cu", "4c", 0.2496, 0, 0.3062], ["Zn", "2a", 0, 0.4745, 0], ["Si", "2b", 0, 0.0402, 0.5], ["Te", "4c", 0.1335, 0.7689, 0.871], ["S", "4c", 0.1192, 0.245, 0.383]], "relaxed_in": "r²SCAN", "starting_structure": "a calculated one from the Open Quantum Materials Database"}, "ground_state": {"method": "r²SCAN", "program": "our DFT code", "energy_above_hull_meV_per_atom": 54, "magnetic_order": "none"}, "notes_on_the_results": {"notes": ["Aligned by the mean electrostatic potential, HSE06's valence-band top lies 0.55 eV below r²SCAN's, and its conduction-band bottom 0.11 eV above r²SCAN's, whose gap is 1.11 eV with the supercell's settings. These values leave out spin–orbit coupling, which narrows the ground state's gap by 0.07 eV. Unless it is said below, a deep level stays put while those edges move, so its depth changes by that edge's shift.", "The level (0/−1) is shallow: no deeper state of its hole was found by a search that began in PBEsol, and a hydrogen-like model with a calculated band mass of 0.71 free-electron masses binds it by roughly 0.079 eV.", "At a charge of −1, it has 1 Si at 1.71 Å, 2 Cu at 1.95 Å and 1 Zn at 2.03 Å, where Te had 1 Si at 2.53 Å, 2 Cu at 2.57 Å and 1 Zn at 2.65 Å, and lies 0.5 Å off the site, and 2 Cu atoms have moved 1.1 Å towards the defect's site.", "These energies put the crystal 54 meV per atom above its competing phases of other formulas, so it is taken as level with them, which narrows the chemical potentials' range or fixes them.", "N₂ is taken as no richer than at 1000 K and 1 bar, and all else is at 0 K. No growth is in equilibrium with so unstable a crystal. Its own atoms' chemical potentials are on average 0.05 eV higher than those that are used, and one element's may be many times that, which would shift the formation energies, but not the levels."]}, "run_times": {"this_property": ["Our DFT code, r²SCAN single point (8 atoms, 48 k-points): 9 s on 4 vCPUs (Intel Xeon 6975P-C).", "Our DFT code, HSE06 single point with band energies (8 atoms, 100 k-points, bands at 3 k-points): 2.0 min on 16 vCPUs (AMD EPYC).", "Our DFT code, r²SCAN single point with band energies (8 atoms, 135 k-points, bands at 4 k-points): 13 s on 4 vCPUs (AMD EPYC).", "Our DFT code, r²SCAN DFPT Γ-point phonons, permittivity and Born charges with their ground state (8 atoms, 128 k-points, further k-points of its own for the field's response): 2.9 min on 4 vCPUs (AMD EPYC 9R45).", "pydefect, finite-size charge corrections, 7 runs: 3 to 4 s each on 4 vCPUs (Intel Xeon), summing to 23 s.", "Its runs, timed or not, include those on the perfect crystal, and any on an element, but not those behind its hull of competing phases."]}}